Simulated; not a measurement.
{"series": "Knocking Cl, kicked with any ligands of its own, off bare Ru(0001), along the normal, after a modification (added Cl)", "what_changes": "the coverage, and with it the site", "about": "These values are gathered from the members' own records, and the series may have further members that aren't given here. A pair of members is compared in the methods that have both. The methods disagree on it if two put it in opposite orders, each by more than any stated margin, and it's otherwise too close to tell if one is within that margin. Signs are counted likewise. A percentage is null where the mean size is within the margin. Agreement between methods doesn't show that they're right.", "quantities": [{"quantity": "the least kick that takes it off, in eV", "methods_and_checks": ["Molecular dynamics in r²SCAN in VASP, on few k-points, with each threshold found to within 3%. Where surfaces are compared, each has one site, chosen for its few bonds to the host, and beside a foreign atom if any is. It needn't be the easiest site. A group's atoms all get the same velocity, and the threshold for a recoil of just one of them could be quite different. A sample was searched again in other functionals. Three thresholds in r²SCAN were checked against electron-beam damage. A threshold's largest part is the energy to free an atom, which was checked by 24 elements' cohesive energies, without zero-point or spin–orbit terms. In r²SCAN those are a mean of 0.36 eV (6%) off, and the differences between elements 0.51 eV (25%), of which 94% have the right sign. The three thresholds meet the marks that were set beforehand, but those differences miss theirs, of 20%, so a comparison between elemental solids is rough."], "members": [{"member": "1 in the cell, or 1.3 per nm²: Cl from atom 60, with 3 bonds to Ru", "r²SCAN": 3.94}, {"member": "3 in the cell, or 4.0 per nm²: Cl from atom 60, with 3 bonds to Ru", "r²SCAN": 3.96}, {"member": "4 in the cell, or 5.3 per nm²: Cl from atom 42, with 3 bonds to Ru", "r²SCAN": 3.96}, {"member": "6 in the cell, or 7.9 per nm²: Cl from atom 62, with 3 bonds to Ru", "r²SCAN": 3.34}, {"member": "9 in the cell, or 11.9 per nm²: Cl from atom 38, with 1 bond to Ru", "r²SCAN": 2.85}, {"member": "12 in the cell, or 15.9 per nm²: Cl from atom 66, with 1 bond to Ru", "note": "Its own record lists doubts.", "r²SCAN": 3.41}]}, {"quantity": "the frozen removal energy, in eV", "methods_and_checks": ["In VASP, on few k-points. The energy to take the kicked atoms far away with every atom frozen, theirs and the slab's, as single points on the r²SCAN structure. The slab and the free atoms are each neutral, and each the lowest that a few starting spins led to. The other methods start from r²SCAN's electronic states, and only rVV10 has long-range dispersion. Nothing relaxes, so it's more than a desorption energy. It can't be measured."], "members": [{"member": "1 in the cell, or 1.3 per nm²: Cl from atom 60, with 3 bonds to Ru", "r²SCAN": 3.9, "r²SCAN+rVV10": 4.09, "PBEsol": 4.28, "RPBE": 3.39}, {"member": "3 in the cell, or 4.0 per nm²: Cl from atom 60, with 3 bonds to Ru", "r²SCAN": 3.91, "r²SCAN+rVV10": 4.11, "PBEsol": 4.28, "RPBE": 3.39}, {"member": "4 in the cell, or 5.3 per nm²: Cl from atom 42, with 3 bonds to Ru", "r²SCAN": 3.91, "r²SCAN+rVV10": 4.12, "PBEsol": 4.27, "RPBE": 3.39}, {"member": "6 in the cell, or 7.9 per nm²: Cl from atom 62, with 3 bonds to Ru", "r²SCAN": 3.22, "r²SCAN+rVV10": 3.45, "PBEsol": 3.56, "RPBE": 2.69}, {"member": "9 in the cell, or 11.9 per nm²: Cl from atom 38, with 1 bond to Ru", "r²SCAN": 2.85, "r²SCAN+rVV10": 3.11, "PBEsol": 3.25, "RPBE": 2.27}, {"member": "12 in the cell, or 15.9 per nm²: Cl from atom 66, with 1 bond to Ru", "note": "Its own record lists doubts.", "r²SCAN": 2.71, "r²SCAN+rVV10": 2.85, "PBEsol": 3.21, "RPBE": 2.51}], "agreement": {"margin": 0.1, "all methods": {"on_each_member's_sign": {"agree": 6, "disagree": 0}, "on_each_pair's_order": {"agree": 11, "disagree": 1, "too_close_to_tell": 3}}, "r²SCAN+rVV10 against r²SCAN": {"on_each_member's_sign": {"agree": 6, "disagree": 0}, "on_each_pair's_order": {"agree": 12, "disagree": 0, "too_close_to_tell": 3}, "mean_difference": 0.205, "mean_absolute_difference_as_percent_of_the_mean_size": 6.0, "mean_absolute_difference_in_changes_between_members_as_percent_of_their_mean_size": 7.4}, "PBEsol against r²SCAN": {"on_each_member's_sign": {"agree": 6, "disagree": 0}, "on_each_pair's_order": {"agree": 11, "disagree": 0, "too_close_to_tell": 4}, "mean_difference": 0.392, "mean_absolute_difference_as_percent_of_the_mean_size": 11.5, "mean_absolute_difference_in_changes_between_members_as_percent_of_their_mean_size": 9.4}, "RPBE against r²SCAN": {"on_each_member's_sign": {"agree": 6, "disagree": 0}, "on_each_pair's_order": {"agree": 11, "disagree": 1, "too_close_to_tell": 3}, "mean_difference": -0.477, "mean_absolute_difference_as_percent_of_the_mean_size": 14.0, "mean_absolute_difference_in_changes_between_members_as_percent_of_their_mean_size": 19.9}}}]}